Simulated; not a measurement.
{"formula": "V2RuRh", "space_group": "Amm2", "property": "Bader charges", "method": {"name": "r²SCAN, with Bader's analysis of the density", "program": "our DFT code", "known_error": "In our tests on over 100 crystals, our DFT code's and VASP's mean charges of an element differed by 0.01 e in the median, and by about 0.3 e at most, in perchlorates, where our DFT code's match a calculation with all the electrons."}, "notes": ["Sites are numbered by element in the order of the structure's list, and are given only where an element's atoms differ by 0.05 e or more.", "A Bader charge is not an oxidation state: in a salt it's usually smaller, and in an alloy it also counts how the atoms share the space.", "Our own script averages the atoms' charges, and gives any maximum of the density on a bond between two like atoms of a non-metal or metalloid to those atoms.", "Electrons between the atoms, as in an electride, count as an atom's unless the density has a maximum there.", "The remaining notes are on the crystal's structure and ground state.", "r²SCAN can give a metal moments that are too large, or that the real one lacks, and can choose the wrong order."], "structure": {"cell": {"a": 4.078, "b": 6.711, "c": 7.872}, "sites": [["V", "2a", 0, 0, 0], ["V", "2a", 0, 0, 0.4404], ["V", "2b", 0.5, 0, 0.1951], ["V", "2b", 0.5, 0, 0.758], ["Ru", "4d", 0, 0.2228, 0.7236], ["Rh", "4e", 0.5, 0.2176, 0.4756]], "relaxed_in": "r²SCAN", "starting_structure": "a calculated one from the Open Quantum Materials Database"}, "values": {"mean_charges_e": {"V": 1.06, "Ru": -0.98, "Rh": -1.14}, "charges_of_unlike_sites_e": {"V1": 0.95, "V2": 1.16, "V3": 0.98, "V4": 1.15}, "mean_basin_volumes_Å3": {"V": 9.6, "Ru": 17.3, "Rh": 17.3}}, "ground_state": {"method": "r²SCAN", "program": "our DFT code", "energy_above_hull_meV_per_atom": 22, "magnetic_order": "ferrimagnetic"}, "run_times": {"this_property": ["Our DFT code, r²SCAN single point with Bader charges (8 atoms, 768 k-points, spin-polarised): 75 s on 16 vCPUs (AMD EPYC)."]}}